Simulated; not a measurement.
{"formula": "NiC2O4", "space_group": "P2_1/c", "property": "magnetic ground state among collinear orders", "method": {"name": "r²SCAN+U (U = 2.4 eV on Ni)", "program": "dft", "known_error": "On oxides and halides with a U in our tests, it told rightly whether a magnet has a net moment or is an antiferromagnet in 158 of 184, missed measured ordered moments by 0.3 μB on average, and gave an order to 10 of 11 that really have none."}, "notes": ["The moments are spins alone, and a site's is that within a sphere whose radius is about 0.4 of its atom's shortest bond.", "In our tests on oxides of divalent Mn or Ni, the gap in r²SCAN with a U was mostly too narrow, by up to 1.8 eV."], "caution": "Some of these results are doubtful; see the notes after them.", "structure": {"cell": {"a": 5.307, "b": 4.982, "c": 6.008, "beta": 119.97}, "sites": [["Ni", "2a", 0, 0, 0], ["C", "4e", 0.4548, 0.1221, 0.9101], ["O", "4e", 0.1972, 0.2078, 0.8197], ["O", "4e", 0.3572, 0.7196, 0.633]], "relaxed_in": "r²SCAN+U (U = 2.4 eV on Ni)", "starting_structure": "a calculated one from the Materials Project"}, "values": {"magnetic_order": "antiferromagnetic", "kind_of_order_is_decided_in_this_method": true, "net_moment_μB_per_formula_unit": 0.0, "site_moments_μB": {"Ni": [1.7, -1.7]}, "list_of_orders": [{"order": "the ground state's order (spins opposed in all of the Ni–Ni pairs at 3.90 Å, none at 4.98 Å and none at 5.24 Å)", "energy_meV_per_magnetic_atom": -17.5}, {"order": "spins opposed in half of the Ni–Ni pairs at 3.90 Å, all at 4.98 Å and half at 5.24 Å", "energy_meV_per_magnetic_atom": -13.4}, {"order": "spins opposed in half of the Ni–Ni pairs at 3.90 Å, none at 4.98 Å and half at 5.24 Å", "energy_meV_per_magnetic_atom": -12.6}, {"order": "spins opposed in none of the Ni–Ni pairs at 3.90 Å, none at 4.98 Å and all at 5.24 Å", "energy_meV_per_magnetic_atom": -9.3}, {"order": "parallel spins", "energy_meV_per_magnetic_atom": 0}]}, "ground_state": {"method": "r²SCAN+U", "program": "dft", "energy_above_hull_meV_per_atom": 88}, "notes_on_the_results": {"notes": ["By their coarse meshes of k-points, the list's energies can be several meV off.", "Spins are opposed in all of the Ni–Ni pairs at 3.90 Å and in none at 4.98 Å. The spins form alternating (1 0 −2) layers, 3.0 Å apart.", "This is the lowest state found from 11 collinear starts. The list's distances and energies, per Ni, are from rougher runs with fewer k-points, on the structure relaxed from parallel spins. With the full k-points, and relaxed only where that promised a gain, this state lies 17.5 meV per Ni below parallel spins. Relaxing this order promised next to no gain, so its structure is the one to which the parallel start relaxed. The list leaves out further states, from −7.5 up."]}}